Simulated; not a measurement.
{"formula": "Fe13Co3", "space_group": "Amm2", "property": "plasma frequency and Fermi velocity", "method": {"name": "r²SCAN", "program": "The DFT code and BoltzTraP2 26.3.1", "known_error": "In our tests on 28 metals, its plasma frequencies missed the measured ones by 13% in the median and were mostly too high, most of all in the magnets Fe and FeSn, at 1.7 and 2.6 times the measured."}, "notes": ["The sums over the Fermi surface are at 300 K, without spin–orbit coupling. The plasma frequency is Drude's, unscreened. All electrons are taken to have one mean free path λ, which isn't calculated. Correlations that make electrons heavier are left out.", "These are the figures of the magnetic order that is given, and can change much with that order.", "The remaining notes are on the crystal's structure and ground state.", "r²SCAN puts the magnetic metals Cr, Fe and Co too low in energy beside many of their compounds, so one that has been made can seem unstable, most of all where that element is among its competing phases.", "r²SCAN can give a metal moments that are too large, or that the real one lacks, and can choose the wrong order."], "caution": "Some of these results are doubtful; see the notes after them.", "values": {"plasma_frequency_eV": 5.86, "rms_fermi_velocity_1e5_m_per_s": 5.73, "resistivity_times_mean_free_path_1e-16_ohm_m2": 10.6, "lowest_plasma_frequency_eV": 5.85, "highest_plasma_frequency_eV": 5.88, "resistivity_times_mean_free_path_along_best_axis_1e-16_ohm_m2": 10.1, "resistivity_times_mean_free_path_along_worst_axis_1e-16_ohm_m2": 10.8, "spin_polarisation_of_current_percent": 62}, "structure": {"cell": {"a": 5.68, "b": 8.063, "c": 8.054}, "sites": [["Fe", "2a", 0, 0, 0], ["Fe", "2a", 0, 0, 0.4927], ["Fe", "2b", 0.5, 0, 0.4933], ["Fe", "4c", 0.2517, 0, 0.7469], ["Fe", "4d", 0, 0.2475, 0.2462], ["Fe", "4e", 0.5, 0.2458, 0.2454], ["Fe", "8f", 0.2518, 0.248, 0.9955], ["Co", "2b", 0.5, 0, 0.9959], ["Co", "4c", 0.2508, 0, 0.245]], "relaxed_in": "r²SCAN", "starting_structure": "a calculated one from the Alexandria database"}, "ground_state": {"method": "r²SCAN", "program": "dft", "energy_above_hull_meV_per_atom": 13, "magnetic_order": "ferromagnetic"}, "notes_on_the_results": {"notes": ["The plasma frequency is 5.88 eV along c, 5.86 along a and 5.85 along b, with a root mean square of 5.86.", "The resistivity times λ is 10.1 × 10⁻¹⁶ Ω m² along a, 10.8 along c and 10.8 along b, with a harmonic mean of 10.6.", "The mean plasma frequency is 5.28 eV for the majority spin and 2.56 eV for the minority spin, which add in squares. In these sums the two spins have 0.13 and 0.34 states per eV and atom, with root-mean-square velocities of 9.85 and 2.93 × 10⁵ m/s. With one relaxation time, the current's spin polarisation is 62%, in favour of the majority spin.", "A check of the slopes at some points suggests that the interpolation makes the plasma frequency about 4% too low.", "The remaining notes are on the crystal's structure and ground state.", "Another structure of this formula, one from the Materials Project in space group P4/mmm, lies 6 meV per atom below the crystal."]}, "run_times": {"this_property": ["r²SCAN single point with band energies, 76 runs (16 atoms, 432 k-points, spin-polarised): from 54 s (bands at 218 k-points) to 1.8 min (bands at 160 k-points) on 16 vCPUs (AMD EPYC), summing to 1.8 h.", "BoltzTraP2, band interpolation and Boltzmann transport, 4 runs (16 atoms): from 31 s (32 bands, 76 irreducible k-points) to 60 s (33 bands, 1,233 irreducible k-points) on 4 vCPUs (AMD EPYC), summing to 2.7 min.", "BoltzTraP2, band interpolation and Boltzmann transport, 2 runs (16 atoms, 33 bands): 80 s (3,276 irreducible k-points) and 6.3 min (9,136 irreducible k-points) on 32 vCPUs.", "Together these used 33 vCPU-hours."]}}